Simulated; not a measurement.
{"formula": "SnS2", "space_group": "P-3m1", "property": "the optical frequencies, with the atoms that move in each", "method": {"name": "lattice dynamics at Γ, starting from the crystal as relaxed in vdW-DF-cx", "program": "VASP 6.6.1", "run_in": "vdW-DF-cx", "as_run": ["VASP calculated the vibrations at Γ from displacements in vdW-DF-cx, for the relaxed crystal."], "in_general": "The harmonic frequencies at the zone centre of the primitive cell are calculated in the ground state's own method and magnetic order, for a metal or an insulator. They leave out the longitudinal shift, anharmonicity and the rest of the zone, so they can't show that a crystal is stable. Against 15 or more crystals' measurements, r²SCAN's and HSE06's highest frequency was typically 2 or 3% off, more if soft. Our DFT code gives the force constants, or VASP the forces on displaced atoms, from which our own scripts take them. The scripts impose the crystal's symmetry and the acoustic sum rule, and find the modes."}, "notes": ["VASP calculated the vibrations at Γ from displacements in vdW-DF-cx, for the relaxed crystal."], "values": {"lowest_optical_vibration_at_Γ_in_cm⁻¹": 201, "highest_vibration_at_Γ_without_the_longitudinal_shift_in_cm⁻¹": 334}, "structure": {"cell": {"a": 3.663, "c": 5.873}, "sites": [["Sn", "1a", 0, 0, 0], ["S", "2d", "1/3", "2/3", 0.2522]], "relaxed_in": "vdW-DF-cx", "starting_structure": "a measured one from the Crystallography Open Database"}, "notes_on_the_results": {"notes": ["Optical vibrations at Γ in cm⁻¹, each with the element that has the largest share of its kinetic energy: 201 (×2, 65% S), 205 (×2, 100% S), 304 (100% S), 334 (65% S). In a polar crystal these are the transverse frequencies.", "Each element's frequency in cm⁻¹, if one of its atoms moved in every primitive cell, all in step, with the other atoms held, as a root mean square over sites and directions: Sn 150 and S 224. That leaves out the forces between an atom and its own copies, the nearest 3.7 Å away, so an atom that moved alone could be far faster. The root mean square of all the frequencies at Γ, with the three acoustic ones as zero, is 202 cm⁻¹."]}, "run_times": {"this_calculation": ["VASP, vdW-DF-cx forces in one displaced cell for Γ phonons, 3 runs (3 atoms, 288 k-points): 55 to 74 s each on 16 vCPUs, summing to 3.1 min."]}}